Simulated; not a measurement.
{"molecule": "GaH2F", "what": "The cross section and rate for the ionisation of fluorodihydridogallium by electrons, with its polarisability, in the gas", "formula": "H2FGa", "about": "Each species is calculated as one molecule in vacuum, in its lowest form found. Molecules are chosen to fill series, and some have never been made.", "series": ["The ions of MH2F, in the gas", "The ions of GaFX2, in the gas", "The ions of GaH2X, in the gas", "The ions of GaHₙF, in the gas", "The ions of GaH₃₋ₙFₙ, in the gas"], "method": {"structure": "The lowest form found of the neutral, a singlet, from starts that the learned potential OrbMol-v2 proposed. It was relaxed in ωB97X-D3(BJ), in PySCF.", "cross_section": "The binary-encounter-Bethe (BEB) model of Kim and Rudd (Phys. Rev. A 50, 3954), a formula with no fitted constant, on the binding and kinetic energies of Hartree–Fock orbitals from PySCF 2.15.1. Those are in def2-TZVP. The level with the largest share (95%) of the orbital that ωB97X-D3(BJ)'s ion lacks is moved to ωB97M-V's vertical ionisation energy, as is any that lies above that, and the others keep Hartree–Fock's energies, which are often too deep. The rates depend strongly on those levels, so they're rougher than the peak. It's the total over all the ions that a collision gives, but leaves out excitation followed by autoionisation. Orbitals of like energies are listed together. Atoms beyond Ne have that basis uncontracted, and SBKJC core potentials, after Huo and Kim (Chem. Phys. Lett. 319, 576). Ionisation from those cores is left out.", "on_G₀W₀'s_levels": "The same sum, on ωB97X-D3(BJ)'s orbitals in that basis, with their binding energies from PySCF's G₀W₀ (density-fitted, by analytic continuation), and with no level moved. Each estimates a band of the photoelectron spectrum, without spin–orbit coupling, though beyond about 20 eV a real band often breaks up into satellites. Levels that DFT puts deeper than 40 eV only keep DFT's energies, and are marked so. A level's make-up is Löwdin's, in the free atoms' orbitals.", "dipole_and_polarisability": "ωB97M-V without its VV10 term, in PySCF, with all electrons in x2c-TZVPPall and diffuse functions. The polarisability is the electronic part alone, from the dipole in small static fields."}, "checks_against_measurements": ["On 13 measured peak cross sections of main-group molecules (etchants, CO2 and halides of Si, Ga, Ge and Sn), BEB on Hartree–Fock's levels is off by a mean of 1.54 Å² (20.6%), and it misses the limits that were set beforehand (20% in values, 50% in their differences, and 85% of those with the right sign). Its mean signed error is -9.8%, and its largest is 3.71 Å². Its differences between related molecules are 38% off, and 10 of the 11 that are clearly not zero have the right sign. On those 13, BEB on G₀W₀'s levels is off by 22.7%, and misses the limits too. On 7 more (alcohols, oxides of nitrogen and C2H2), which are too few to judge, the two are off by 12.5% and 20.6%, or 16.1% and 19.5% with a rough value for SiMe4.", "The rates, and the cross sections away from the peak, aren't checked.", "On 240 measured photoelectron bands up to 20 eV, of 50 small closed-shell molecules with no metal (matched in order), G₀W₀ is off by a mean of 0.24 eV (1.6%) and at most 1.0 eV, which passes the limit of 3% that was set beforehand. On 58 measured first bands of closed shells, many with heavy atoms, G₀W₀ is off by a mean of 0.15 eV (1.3%) and at most 0.5 eV, which passes the limit of 3% that was set beforehand. Radicals' aren't checked.", "On 16 measured polarisabilities (of hydrides, halides, three metallocenes and OsO4), ωB97M-V is off by a mean of 0.31 Å³ (3.6%), which passes the limit of 6% that was set beforehand, as do its trends. It had no case like this one, so this counts as unchecked."], "vertical_ionisation_energy_eV": {"ωB97M-V": 11.77, "PBE0-D3(BJ)": 11.55, "r²SCAN-D4": 11.36, "B2GP-PLYP-D3(BJ)": 11.76, "CCSD(T)": 11.9}, "Hartree–Fock_orbitals_[binding_eV,kinetic_eV,electrons]": [[12.3, 26.5, 2, "moved to the ionisation energy"], [14.6, 45.7, 2], [16.1, 80.5, 4], [18.0, 58.4, 2], [32.7, 350.1, 10], [41.0, 107.5, 2], [123.9, 166.7, 6], [179.8, 88.6, 2], [713.6, 1013.4, 2]], "BEB_cross_section_Å²": {"12 eV": 0.0217, "15 eV": 0.337, "20 eV": 1.2, "30 eV": 2.59, "50 eV": 3.9, "70 eV": 4.36, "100 eV": 4.48, "200 eV": 3.94, "500 eV": 2.63, "1000 eV": 1.71}, "its_peak": {"eV": 94, "Å²": 4.48}, "BEB_rate_coefficient_for_Maxwellian_electrons_m³_per_s": {"kT = 2 eV": {"value": 4.8e-17, "with_the_methods'_highest_and_lowest_ionisation_energies": [4.5e-17, 6e-17]}, "kT = 3 eV": {"value": 5.2e-16, "with_the_methods'_highest_and_lowest_ionisation_energies": [5e-16, 6e-16]}, "kT = 5 eV": {"value": 4.2e-15, "with_the_methods'_highest_and_lowest_ionisation_energies": [4.1e-15, 4.5e-15]}, "kT = 10 eV": {"value": 2.5e-14, "with_the_methods'_highest_and_lowest_ionisation_energies": [2.5e-14, 2.7e-14]}}, "on_G₀W₀'s_levels": {"G₀W₀_levels_[binding_eV,kinetic_eV,electrons,make-up]": [[11.9, 39.2, 2, "57% H 1s, 21% Ga 4p"], [13.8, 66.2, 2, "56% F 2p, 25% H 1s"], [14.0, 83.2, 2, "95% F 2p"], [14.3, 70.1, 2, "78% F 2p"], [16.7, 43.6, 2, "38% Ga 4s, 34% F 2p"], [27.4, 351.2, 10, "99% Ga 3d"], [35.2, 107.8, 2, "88% F 2s"], [106.0, 165.6, 6, "100% Ga 3p", "DFT's"], [156.8, 87.9, 2, "99% Ga 3s", "DFT's"], [672.2, 1012.9, 2, "100% F 1s", "DFT's"]], "BEB_cross_section_Å²": {"12 eV": 0.00533, "15 eV": 0.341, "20 eV": 1.32, "30 eV": 2.79, "50 eV": 4.26, "70 eV": 4.79, "100 eV": 4.94, "200 eV": 4.41, "500 eV": 2.96, "1000 eV": 1.93}, "its_peak": {"eV": 97, "Å²": 4.94}, "BEB_rate_coefficient_for_Maxwellian_electrons_m³_per_s": {"kT = 2 eV": 4.7e-17, "kT = 3 eV": 5.4e-16, "kT = 5 eV": 4.4e-15, "kT = 10 eV": 2.7e-14}, "agreement": "Its first level, at 11.93 eV, is 1% above ωB97M-V's vertical ionisation energy. Its peak is 10% above that on Hartree–Fock's levels, and its rate at kT = 3 eV is 3% above theirs."}, "in_ωB97M-V": {"dipole_moment_D": 2.37, "mean_polarisability_Å³": 4.33}, "atoms_in_ωB97X-D3(BJ)_Å": "Ga 0.000 0.000 0.000; H 1.518 -0.129 0.298; H -0.955 -0.824 -0.904; F -0.788 1.330 0.849", "run_times": ["ωB97X-D3(BJ) relaxations of a neutral species, with its vibrations, and its single points in four functionals and with spin–orbit coupling, and its ions at that structure, its Hartree–Fock orbitals and its dipole in small fields, in PySCF (4 atoms): 77 s on 4 vCPUs (AMD EPYC).", "ωB97X-D3(BJ) single points of a neutral and its cation, with the neutral's Hartree–Fock orbitals and G0W0 levels, in PySCF (4 atoms): 22 s on 4 vCPUs (AMD EPYC)."]}